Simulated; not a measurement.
{"formula": "Li2SnP2O7", "space_group": "P-1", "property": "band gap", "method": {"name": "HSE06, without phonons or spin–orbit coupling, but for the values that name the coupling", "program": "dft", "known_error": "In our tests on crystals other than halides to which it gave 4 to 6 eV, HSE06 missed 14 measured band gaps by 0.4 eV on average, nearly always too narrow, and 28 edges of absorption by as much, either way."}, "notes": ["The change that spin–orbit coupling makes to the gap is from HSE06 made self-consistent with it.", "Coordinates of k are in the reciprocal axes of the conventional cell."], "structure": {"cell": {"a": 5.139, "b": 7.525, "c": 8.542, "alpha": 114.03, "beta": 91.87, "gamma": 88.43}, "sites": [["Li", "2i", 0.1755, 0.1556, 0.0982], ["Li", "2i", 0.1915, 0.1346, 0.5011], ["Sn", "2i", 0.2637, 0.7279, 0.1887], ["P", "2i", 0.2862, 0.5597, 0.7874], ["P", "2i", 0.3177, 0.8832, 0.7011], ["O", "2i", -0.0032, 0.407, 0.1685], ["O", "2i", 0.1644, 0.9744, 0.8626], ["O", "2i", 0.1857, 0.8996, 0.5462], ["O", "2i", 0.3444, 0.651, 0.6524], ["O", "2i", 0.3649, 0.3428, 0.6974], ["O", "2i", 0.3962, 0.0511, 0.2777], ["O", "2i", 0.4708, 0.6593, 0.9431]], "relaxed_in": "r²SCAN", "starting_structure": "a calculated one from the Materials Project"}, "values": {"band_gap_eV": 5.36, "gap_type": "indirect", "valence_top_at": "zone-boundary point k = (0.5, 0.5, 0)", "conduction_bottom_at": "zone-boundary point k = (0, 0.5, −0.5)", "least_direct_gap_eV": 5.4, "least_direct_gap_at": "zone-boundary point k = (0, 0.5, −0.5)", "band_gap_with_spin_orbit_eV": 5.32, "least_direct_gap_with_spin_orbit_eV": 5.36}, "ground_state": {"method": "r²SCAN", "program": "dft", "energy_above_hull_meV_per_atom": 29, "band_gap_eV": 4.61, "band_gap_with_spin_orbit_eV": 4.57, "magnetic_order": "none"}, "notes_on_the_results": {"notes": ["The remaining notes are on the crystal's structure and ground state.", "Another structure of this formula, one from the Materials Project in space group C2/c, lies 10 meV per atom below the crystal."]}, "run_times": {"this_property": ["HSE06 single point with band energies, 2 runs (24 atoms): 7 s (18 k-points, bands at 3 k-points) and 32 s (24 k-points, bands at 7 k-points) on 16 vCPUs.", "HSE06+SOC single point with band energies (24 atoms, 18 k-points, bands at 3 k-points): 1.8 min on 32 vCPUs (Intel Xeon).", "Together these used 67 vCPU-minutes."]}}